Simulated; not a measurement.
{"material": "amorphous SiO₂/largely crystalline HfO₂ with an oxide layer of 50% V and 50% Zr", "family": "dipole layers between amorphous silica and largely crystalline hafnia", "design": {"dopant": "V", "codopant": "Zr", "share": 50}, "added_cations_1e14_per_cm2": {"V": 3.63, "Zr": 3.63}, "method": "Learned potentials made this structure. NEP89 quenched the two films, and PET-MAD relaxed them, and then, with every mass set to 25 u, melted the middle of the stack at 5000 K, held it at 3200 K for 4.5 ps, cooled it to 1400 K in 9 ps and then to 100 K, and relaxed it. r²SCAN at 500 eV (PAW, Γ point, dipole correction) then relaxed it for up to 12 steps, towards 0.12 eV/Å. Atoms tagged 0 stayed where the potentials put them, and those tagged 2 moved as one body. The undoped stacks' and crystalline oxides' values were calculated beforehand in the DFT code, with the same PAW files. A threshold shift is the vacuum step of a blank, which is the same stack with a layer of HfO₂, less this stack's.", "check_against_measurements": "This method missed its check: for six elements, differences between mean shifts were 0.32 V off, where 0.25 was allowed and predicting no change gives 0.44. That supports a large change's direction, and not its size. The other quantities are unchecked. No measured shift was compared for V. No measured shift was compared for Zr.", "limits": "There is no silicon channel, gate metal or fixed charge, and the layer was put at the interface by hand. The potentials have no explicit long-range electrostatics. PET-MAD's energies favour large dipoles more than r²SCAN's do, so it probably exaggerates differences between layers. The slab's free faces can set its gap. The melt's height is fixed by an assumed volume for each oxide, which the added thickness mostly repeats.", "note": "This is one small glass. Its step scatters from glass to glass by 0.6 to 1.2 V, depending on the layer, so only the mean of many is a prediction. A state's shares are as the DFT code divides it among the atoms, and another division would give other shares.", "zero_of_the_shifts": "The blank only adds HfO₂ to HfO₂, which should shift nothing, yet its vacuum step lies 0.26 ± 0.05 V from that of the stack with no layer, for an unknown cause. So the zero of these shifts is unsure by about that much, and those from the blank were mostly more negative than the measured ones. This layer's mean shift is negative from the blank and positive from the stack with no layer, so the calculation doesn't show which way it moves a threshold.", "threshold_shift_of_all_cells_V": {"mean": -0.211, "standard_error": 0.069, "cells": 127, "mean_from_the_stack_with_no_layer": 0.052}, "r2SCAN": {"vacuum_step_hafnia_less_silica_eV": -2.133, "slab_gap_eV": 1.713, "highest_filled_state_shares": {"O": 0.93, "Si": 0.0, "Hf": 0.05, "V": 0.01, "Zr": 0.01}, "lowest_empty_state_shares": {"O": 0.28, "Si": 0.0, "Hf": 0.03, "V": 0.69, "Zr": 0.0}, "threshold_shift_V": 0.357, "largest_force_left_eV_per_angstrom": 0.113, "dopants": {"V": {"effective_coordination_number": 3.68, "oxygen_bond_angstrom": 1.714, "share_of_its_oxygens_on_Si": 0.27, "share_of_its_oxygens_on_Hf": 0.47}, "Zr": {"effective_coordination_number": 4.87, "oxygen_bond_angstrom": 2.067, "share_of_its_oxygens_on_Si": 0.4, "share_of_its_oxygens_on_Hf": 0.45}}, "Si_O_Si_bridges": 41, "oxygens_on_one_Si": 14, "O_O_bonds": 0}, "structure_from_the_learned_potentials": {"cell_angstrom": [10.5, 10.5, 30.0], "elements": "O O Si O Si Si Si O O O O Si O O O O O O O Si O Si O Si O Si Si O O Si O Si O O O O O Si O O Si O Si Si O O Si O O O O Si Si O O O Si O Si O O O O O O O O Si O Si Si O O O O O Hf O O Hf Hf Hf O O Hf O O O O O Hf O O Hf Hf Hf Hf O O O O O Hf O Hf O O O Hf O O O O O O O Hf Hf Hf Hf Hf O Hf Hf O O O O O O Hf O O Hf O O O Hf O O Hf O O O O O V O Zr Zr Zr O O O O O O O V V O O Zr O O O O O O V", "tags": "10101110010010010110101010010010010000111011101000000100111001110110001011212111111121122221121212111121122121122222111111212111111121111221111111111111111111111111111111", "positions_angstrom": [[3.407, 1.366, 10.042], [4.858, 1.587, 7.645], [4.957, 6.814, 9.517], [4.294, 5.002, 6.723], [9.999, 1.547, 10.831], [2.615, 2.01, 11.339], [6.168, 8.017, 14.017], [9.667, 4.363, 6.128], [8.791, 8.791, 8.271], [1.054, 1.452, 11.27], [9.619, 6.216, 7.791], [8.195, 3.984, 6.749], [4.298, 5.784, 10.559], [8.882, 0.385, 5.176], [7.023, 5.058, 6.392], [9.711, 3.076, 10.374], [2.601, 3.229, 5.912], [3.403, 1.649, 12.708], [7.244, 2.241, 10.155], [2.325, 1.642, 6.013], [6.55, 2.746, 16.769], [7.65, 1.052, 6.022], [6.012, 6.411, 13.823], [9.894, 7.629, 8.528], [5.79, 8.744, 12.651], [5.708, 5.776, 6.98], [1.197, 8.036, 6.252], [8.348, 6.061, 16.053], [0.794, 8.129, 7.849], [0.125, 5.529, 6.697], [5.747, 8.044, 10.188], [8.999, 10.402, 8.277], [2.305, 1.253, 7.616], [8.756, 6.419, 12.473], [0.942, 1.291, 5.27], [7.701, 0.554, 7.574], [5.988, 5.991, 8.568], [3.509, 1.893, 8.522], [6.485, 0.04, 10.974], [8.084, 8.622, 11.264], [3.62, 4.846, 11.704], [0.524, 9.231, 5.399], [6.521, 8.964, 11.244], [5.502, 9.934, 15.922], [8.846, 1.281, 12.044], [8.339, 3.732, 8.345], [2.188, 5.577, 14.003], [3.242, 3.494, 8.532], [4.696, 9.592, 7.088], [5.389, 7.23, 6.319], [7.774, 2.646, 5.97], [4.857, 0.524, 6.387], [4.173, 8.086, 6.996], [7.545, 4.679, 10.823], [3.883, 7.493, 8.49], [3.593, 0.827, 5.404], [8.197, 3.53, 9.919], [5.331, 0.698, 14.967], [9.305, 7.632, 11.578], [1.544, 5.079, 7.357], [6.196, 0.616, 5.489], [6.4, 2.102, 12.686], [2.706, 3.621, 11.153], [10.001, 7.333, 10.131], [0.556, 6.672, 5.631], [9.478, 0.453, 9.733], [2.572, 5.84, 12.46], [10.387, 0.167, 5.756], [2.803, 8.039, 6.136], [2.924, 4.26, 7.127], [7.203, 1.376, 11.511], [10.269, 0.291, 7.367], [4.947, 2.753, 21.564], [8.37, 0.968, 22.045], [6.034, 4.465, 23.0], [5.4, 5.768, 16.779], [1.759, 6.211, 23.977], [4.968, 6.194, 21.443], [0.941, 6.589, 14.319], [1.509, 2.494, 20.028], [5.776, 6.473, 18.948], [7.937, 4.065, 16.212], [10.345, 8.612, 15.733], [8.453, 7.858, 21.99], [9.444, 0.962, 23.754], [7.49, 2.763, 20.42], [0.287, 0.616, 20.361], [6.032, 0.964, 23.007], [8.23, 2.712, 24.101], [3.088, 7.963, 23.938], [6.922, 6.217, 22.382], [4.625, 10.091, 17.303], [7.864, 0.991, 18.447], [1.759, 9.708, 23.98], [4.044, 7.962, 22.067], [6.922, 2.713, 22.382], [3.107, 0.951, 17.691], [8.228, 6.206, 24.097], [10.14, 5.949, 19.736], [0.351, 8.196, 20.369], [2.913, 8.044, 20.348], [2.382, 4.362, 19.901], [9.446, 4.463, 23.742], [1.747, 9.746, 18.108], [1.845, 6.392, 19.856], [3.084, 0.96, 23.928], [0.007, 2.704, 23.038], [7.507, 7.541, 18.243], [6.922, 9.714, 22.385], [8.425, 4.508, 22.023], [2.464, 6.119, 22.009], [8.228, 9.708, 24.107], [0.006, 6.21, 23.041], [0.006, 9.708, 23.05], [6.032, 7.964, 23.008], [0.719, 4.458, 24.814], [3.979, 4.459, 22.085], [4.036, 0.996, 22.048], [8.318, 7.973, 16.348], [8.788, 4.51, 19.963], [6.228, 2.623, 18.671], [8.72, 3.695, 13.498], [9.444, 7.963, 23.75], [8.903, 7.748, 19.94], [3.086, 4.464, 23.926], [7.423, 6.19, 20.347], [2.905, 0.905, 20.09], [2.508, 9.789, 22.144], [3.608, 6.287, 18.702], [5.56, 0.881, 19.567], [6.396, 9.846, 18.741], [4.956, 9.727, 21.697], [0.719, 0.963, 24.824], [8.877, 1.164, 20.069], [1.76, 4.074, 14.305], [1.885, 4.434, 16.98], [10.051, 2.97, 20.019], [1.758, 2.709, 23.975], [0.718, 7.957, 24.822], [0.389, 1.582, 14.234], [1.678, 9.681, 20.306], [2.679, 1.482, 15.89], [4.267, 3.786, 15.532], [2.471, 2.72, 22.053], [7.963, 4.264, 18.229], [10.391, 8.484, 12.497], [5.053, 5.277, 15.149], [5.424, 4.465, 19.192], [3.66, 4.497, 17.731], [7.41, 4.972, 12.796], [4.833, 2.321, 13.908], [4.151, 2.564, 18.142], [3.495, 6.099, 14.86], [6.517, 4.223, 14.648], [5.133, 8.551, 15.15], [1.408, 2.069, 18.099], [1.213, 7.146, 17.827], [9.624, 8.763, 18.113], [0.65, 8.605, 17.376], [0.65, 8.271, 14.062], [5.441, 8.291, 19.591], [7.669, 8.323, 14.509], [1.222, 2.883, 15.846], [2.013, 9.041, 14.105], [9.623, 3.048, 15.853], [7.841, 9.63, 20.326], [8.283, 0.989, 14.731], [4.724, 4.277, 12.766], [6.931, 9.591, 16.698], [9.29, 2.07, 14.145]]}, "structure_after_r2SCAN": {"cell_angstrom": [10.5, 10.5, 30.0], "elements": "O O Si O Si Si Si O O O O Si O O O O O O O Si O Si O Si O Si Si O O Si O Si O O O O O Si O O Si O Si Si O O Si O O O O Si Si O O O Si O Si O O O O O O O O Si O Si Si O O O O O Hf O O Hf Hf Hf O O Hf O O O O O Hf O O Hf Hf Hf Hf O O O O O Hf O Hf O O O Hf O O O O O O O Hf Hf Hf Hf Hf O Hf Hf O O O O O O Hf O O Hf O O O Hf O O Hf O O O O O V O Zr Zr Zr O O O O O O O V V O O Zr O O O O O O V", "tags": "10101110010010010110101010010010010000111011101000000100111001110110001011212111111121122221121212111121122121122222111111212111111121111221111111111111111111111111111111", "positions_angstrom": [[3.417, 1.352, 10.039], [4.858, 1.587, 7.645], [4.95, 6.812, 9.509], [4.294, 5.002, 6.723], [10.006, 1.541, 10.823], [2.616, 2.002, 11.323], [6.053, 7.97, 13.94], [9.667, 4.363, 6.128], [8.791, 8.791, 8.271], [1.054, 1.44, 11.267], [9.619, 6.216, 7.791], [8.195, 3.984, 6.749], [4.279, 5.804, 10.572], [8.882, 0.385, 5.176], [7.023, 5.058, 6.392], [9.71, 3.068, 10.373], [2.601, 3.229, 5.912], [3.401, 1.67, 12.698], [7.256, 2.209, 10.129], [2.325, 1.642, 6.013], [6.482, 2.656, 16.586], [7.65, 1.052, 6.022], [5.925, 6.359, 13.755], [9.894, 7.629, 8.528], [5.668, 8.688, 12.576], [5.708, 5.776, 6.98], [1.197, 8.036, 6.252], [8.223, 5.977, 15.922], [0.794, 8.129, 7.849], [0.125, 5.529, 6.697], [5.76, 8.058, 10.122], [8.999, 10.402, 8.277], [2.305, 1.253, 7.616], [8.761, 6.36, 12.469], [0.942, 1.291, 5.27], [7.701, 0.554, 7.574], [5.988, 5.991, 8.568], [3.509, 1.893, 8.522], [6.487, 0.036, 11.018], [8.036, 8.573, 11.301], [3.542, 4.848, 11.669], [0.524, 9.231, 5.399], [6.488, 8.95, 11.226], [5.396, 9.872, 15.826], [8.844, 1.304, 12.052], [8.339, 3.732, 8.345], [2.046, 5.505, 13.932], [3.242, 3.494, 8.532], [4.696, 9.592, 7.088], [5.389, 7.23, 6.319], [7.774, 2.646, 5.97], [4.857, 0.524, 6.387], [4.173, 8.086, 6.996], [7.536, 4.623, 10.859], [3.883, 7.493, 8.49], [3.593, 0.827, 5.404], [8.196, 3.511, 9.91], [5.281, 0.639, 14.87], [9.276, 7.596, 11.574], [1.544, 5.079, 7.357], [6.196, 0.616, 5.489], [6.424, 2.162, 12.67], [2.669, 3.608, 11.095], [9.976, 7.32, 10.129], [0.556, 6.672, 5.631], [9.473, 0.442, 9.744], [2.431, 5.797, 12.392], [10.387, 0.167, 5.756], [2.803, 8.039, 6.136], [2.924, 4.26, 7.127], [7.194, 1.386, 11.507], [10.269, 0.291, 7.367], [4.755, 2.711, 21.469], [8.173, 0.93, 21.957], [5.837, 4.423, 22.903], [5.268, 5.809, 16.657], [1.563, 6.169, 23.88], [4.778, 6.149, 21.354], [0.804, 6.522, 14.26], [1.337, 2.462, 19.968], [5.625, 6.443, 18.828], [7.899, 3.948, 16.04], [10.232, 8.554, 15.667], [8.252, 7.815, 21.898], [9.248, 0.921, 23.658], [7.31, 2.719, 20.32], [0.132, 0.599, 20.298], [5.836, 0.922, 22.911], [8.034, 2.67, 24.005], [2.892, 7.921, 23.842], [6.725, 6.175, 22.285], [4.506, 10.03, 17.193], [7.74, 0.945, 18.355], [1.563, 9.666, 23.884], [3.856, 7.926, 21.971], [6.726, 2.672, 22.286], [3.048, 0.901, 17.694], [8.032, 6.165, 24.0], [9.984, 5.902, 19.654], [0.165, 8.167, 20.314], [2.743, 8.007, 20.239], [2.274, 4.322, 19.906], [9.25, 4.421, 23.645], [1.608, 9.735, 18.036], [1.7, 6.337, 19.762], [2.888, 0.919, 23.831], [-0.189, 2.663, 22.942], [7.404, 7.456, 18.148], [6.726, 9.673, 22.288], [8.235, 4.458, 21.928], [2.274, 6.1, 21.923], [8.031, 9.667, 24.011], [-0.19, 6.168, 22.944], [-0.19, 9.667, 22.953], [5.835, 7.923, 22.912], [0.523, 4.416, 24.718], [3.766, 4.414, 21.969], [3.844, 0.954, 21.964], [8.209, 7.884, 16.252], [8.613, 4.476, 19.851], [6.137, 2.588, 18.499], [8.615, 3.646, 13.725], [9.248, 7.921, 23.654], [8.739, 7.704, 19.861], [2.89, 4.423, 23.83], [7.256, 6.138, 20.253], [2.748, 0.862, 20.018], [2.327, 9.738, 22.058], [3.467, 6.239, 18.606], [5.392, 0.849, 19.398], [6.26, 9.805, 18.637], [4.773, 9.692, 21.593], [0.522, 0.921, 24.727], [8.719, 1.14, 19.992], [1.628, 4.007, 14.264], [1.748, 4.404, 16.95], [9.888, 2.945, 19.952], [1.562, 2.668, 23.878], [0.521, 7.915, 24.725], [0.35, 1.462, 14.191], [1.495, 9.632, 20.226], [2.588, 1.39, 15.885], [4.139, 3.759, 15.5], [2.279, 2.658, 21.974], [7.884, 4.145, 18.088], [10.352, 8.477, 12.474], [4.924, 5.264, 15.052], [5.34, 4.439, 19.044], [3.549, 4.463, 17.603], [7.402, 4.93, 12.819], [4.826, 2.339, 13.91], [4.076, 2.553, 18.01], [3.351, 6.047, 14.784], [6.353, 4.166, 14.569], [5.008, 8.487, 15.065], [1.329, 2.05, 18.049], [1.062, 7.133, 17.774], [9.48, 8.751, 18.048], [0.507, 8.594, 17.316], [0.589, 8.217, 14.034], [5.329, 8.255, 19.511], [7.553, 8.268, 14.43], [1.152, 2.797, 15.834], [1.98, 8.935, 14.102], [9.582, 2.84, 15.891], [7.678, 9.598, 20.245], [8.317, 0.754, 14.671], [4.596, 4.282, 12.776], [6.812, 9.506, 16.614], [9.252, 1.913, 14.116]]}, "run_times": ["melt and quench of 2 cells with the learned potential PET-MAD, 64 runs (170 atoms): 2,926 to 6,431 s each on 4 vCPUs (AMD EPYC, Intel Xeon).", "r²SCAN relaxation, 128 runs (170 atoms): 110 to 1,240 s each on 16 vCPUs (AMD EPYC, Intel Xeon).", "HSE06 single point, 3 runs (170 atoms): 637 to 2,384 s each on 16 vCPUs (AMD EPYC, Intel Xeon)."]}